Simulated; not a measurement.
{"formula": "K7BaY2B15O30", "space_group": "R32", "property": "effective masses", "method": {"name": "r²SCAN without spin–orbit coupling or phonons, as the bare bands' conductivity masses, averaged over each edge's carriers at 300 K", "program": "The DFT code and BoltzTraP2 26.3.1", "known_error": "We have no test on bands as narrow as its holes', whose masses depend strongly on the functional, and whose real carriers often hop as small polarons, while in our tests the electrons' masses of 12 semiconductors were 8% off HSE06's."}, "notes": ["A carrier's mass is the harmonic mean over directions.", "The distance to the next band is the least at one k-point, among the states within 0.1 eV of the edge.", "Coordinates of k are in the reciprocal axes of the conventional cell.", "The remaining notes are on the crystal's structure and ground state.", "The gap in r²SCAN is typically 20 to 30% too narrow, by our tests."], "values": {"electron_mass_mₑ": 0.65, "electron_density_of_states_mass_mₑ": 0.64, "effective_density_of_conduction_states_at_300_K_per_cm3": 1.3e+19, "conduction_bottom_at": "Γ", "distance_to_the_next_conduction_band_eV": 0.91, "hole_mass_mₑ": 5.9, "hole_masses_by_direction_mₑ": {"in the ab plane": 6.1, "along c": 5.5}, "hole_density_of_states_mass_mₑ": 13, "effective_density_of_valence_states_at_300_K_per_cm3": 1.1e+21, "valence_top_at": "zone-boundary point k = (0.5, 0, 0.5)", "distance_to_the_next_valence_band_eV": 0.0}, "structure": {"cell": {"a": 13.005, "c": 15.849}, "sites": [["K", "3a", 0, 0, 0], ["K", "9d", 0.4888, 0, 0], ["K", "9e", 0.4656, 0, 0.5], ["Ba", "3b", 0, 0, 0.5], ["Y", "6c", 0, 0, 0.2685], ["B", "9d", 0.7484, 0, 0], ["B", "18f", 0.0795, 0.544, 0.2874], ["B", "18f", 0.1006, 0.8711, 0.1297], ["O", "18f", 0.005, 0.8167, 0.0756], ["O", "18f", 0.0082, 0.4746, 0.2203], ["O", "18f", 0.0364, 0.5974, 0.3406], ["O", "18f", 0.0367, 0.1455, 0.6314], ["O", "18f", 0.0639, 0.1671, 0.1955]], "relaxed_in": "r²SCAN", "starting_structure": "a measured one from the Crystallography Open Database"}, "ground_state": {"method": "r²SCAN", "program": "dft", "energy_above_hull_meV_per_atom": 4, "magnetic_order": "none"}, "run_times": {"this_property": ["r²SCAN single point with band energies, 5 runs (55 atoms, 3×3×3 k-mesh): from 22 s (bands at 16 k-points) to 2.8 min (bands at 253 k-points) on 16 vCPUs (AMD EPYC), summing to 9.8 min.", "BoltzTraP2, band interpolation and Boltzmann transport (55 atoms, 12 bands, 351 irreducible k-points): 5 s on 4 vCPUs (AMD EPYC).", "Together these used 2.6 vCPU-hours."]}}